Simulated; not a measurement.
{"formula": "VN", "space_group": "Fm-3m", "property": "the elastic constants, and the bulk, shear and Young's moduli", "method": {"name": "small strains, starting from the crystal as relaxed in BLYP", "program": "our DFT code", "run_in": "BLYP", "as_run": ["Our DFT code strained the relaxed crystal, in BLYP."], "in_general": "The cell is strained slightly along each independent direction, its atoms are relaxed, and the elastic constants are read from the stresses, in the ground state's own method and magnetic order. The moduli are Hill's means for a dense polycrystal at 0 K. They say how a perfect crystal gives at first, and nothing of when it yields or breaks. Our DFT code, VASP or ABINIT gives the forces and stresses, and our own scripts fit the constants to them. Outside our DFT code they also relax the atoms, and they correct VASP's stress for its cutoff."}, "notes": ["Our DFT code strained the relaxed crystal, in BLYP."], "values": {"bulk_modulus_in_GPa": 257, "shear_modulus_in_GPa": 136, "Young's_modulus_in_GPa": 346}, "structure": {"cell": {"a": 4.179}, "sites": [["V", "4a", 0, 0, 0], ["N", "4b", 0.5, 0.5, 0.5]], "relaxed_in": "BLYP", "starting_structure": "a measured one from the Crystallography Open Database"}, "notes_on_the_results": {"notes": ["Elastic constants in GPa (atoms relaxed under strains of about 2%, averaged over magnetic domains): C₁₁ = 470, C₁₂ = 151, C₄₄ = 122.", "A polycrystal, by Hill's mean: bulk modulus 257 GPa, shear modulus 136 GPa, Young's modulus 346 GPa, Poisson's ratio 0.28."]}, "run_times": {"this_calculation": ["Our DFT code, BLYP relaxation in a fixed cell for the elastic constants, 6 runs (4 atoms, 11,250 k-points, spin-polarised, 1 step): 11 to 76 s each on 16 vCPUs (Intel Xeon), summing to 3.4 min."]}}